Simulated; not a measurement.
{"material": "amorphous SiO₂/largely crystalline HfO₂ with an oxide layer of 50% Mg and 50% Y", "family": "dipole layers between amorphous silica and largely crystalline hafnia", "design": {"dopant": "Mg", "codopant": "Y", "share": 50}, "added_cations_1e14_per_cm2": {"Mg": 3.63, "Y": 3.63}, "method": "Learned potentials made this structure. NEP89 quenched the two films, and PET-MAD relaxed them, and then, with every mass set to 25 u, melted the middle of the stack at 5000 K, held it at 3200 K for 4.5 ps, cooled it to 1400 K in 9 ps and then to 100 K, and relaxed it. r²SCAN at 500 eV (PAW, Γ point, dipole correction) then relaxed it for up to 12 steps, towards 0.12 eV/Å. Atoms tagged 0 stayed where the potentials put them, and those tagged 2 moved as one body. The undoped stacks' and crystalline oxides' values were calculated beforehand in the DFT code, with the same PAW files. A threshold shift is the vacuum step of a blank, which is the same stack with a layer of HfO₂, less this stack's.", "check_against_measurements": "This method missed its check: for six elements, differences between mean shifts were 0.32 V off, where 0.25 was allowed and predicting no change gives 0.44. That supports a large change's direction, and not its size. The other quantities are unchecked. Measured with Y alone, in other stacks: −0.14 V for 0.1 nm of its oxide, and −0.22 V for 0.7 nm (Zheng et al., IEEE Transactions on Electron Devices, 2022).", "limits": "There is no silicon channel, gate metal or fixed charge, and the layer was put at the interface by hand. The potentials have no explicit long-range electrostatics. PET-MAD's energies favour large dipoles more than r²SCAN's do, so it probably exaggerates differences between layers. The slab's free faces can set its gap. The melt's height is fixed by an assumed volume for each oxide, which the added thickness mostly repeats.", "note": "This is one small glass. Its step scatters from glass to glass by 0.6 to 1.2 V, depending on the layer, so only the mean of many is a prediction. A state's shares are as the DFT code divides it among the atoms, and another division would give other shares.", "zero_of_the_shifts": "The blank only adds HfO₂ to HfO₂, which should shift nothing, yet its vacuum step lies 0.26 ± 0.05 V from that of the stack with no layer, for an unknown cause. So the zero of these shifts is unsure by about that much, and those from the blank were mostly more negative than the measured ones.", "threshold_shift_of_all_cells_V": {"mean": -0.422, "standard_error": 0.072, "cells": 128, "mean_from_the_stack_with_no_layer": -0.158}, "r2SCAN": {"vacuum_step_hafnia_less_silica_eV": -1.445, "slab_gap_eV": 4.081, "highest_filled_state_shares": {"O": 0.95, "Si": 0.01, "Hf": 0.03, "Mg": 0.0, "Y": 0.01}, "lowest_empty_state_shares": {"O": 0.45, "Si": 0.0, "Hf": 0.53, "Mg": 0.01, "Y": 0.01}, "threshold_shift_V": -0.482, "largest_force_left_eV_per_angstrom": 0.416, "dopants": {"Mg": {"effective_coordination_number": 4.37, "oxygen_bond_angstrom": 1.99, "share_of_its_oxygens_on_Si": 0.29, "share_of_its_oxygens_on_Hf": 0.76}, "Y": {"effective_coordination_number": 5.62, "oxygen_bond_angstrom": 2.276, "share_of_its_oxygens_on_Si": 0.63, "share_of_its_oxygens_on_Hf": 0.58}}, "Si_O_Si_bridges": 40, "oxygens_on_one_Si": 16, "O_O_bonds": 0}, "structure_from_the_learned_potentials": {"cell_angstrom": [10.5, 10.5, 29.0], "elements": "O O O O Si O O Si Si Si O O Si O O O O Si Si O O O O O Si Si O Si O O O O O Si Si Si O Si Si Si Si O O O O O O Si O O O O O O O O O O Si Si Si O O Si O O Si O O O Si O O O O O Hf O O Hf O O O O Hf O O O O O O O Hf O Hf O Hf O O Hf O O Hf Hf Hf Hf O Hf Hf O O Hf O O Hf O O O O O O Hf Hf O Hf O O O O O Hf Hf Hf O O Hf O Hf O O Hf O O O Mg O O Mg Mg O O O Y Y Y O O O O O Mg Y", "tags": "101101000001100010010001011001010111111110001101100101011110111010010001211112222122122111112211122211121112211212122121211121121212222212211222111111111111111111", "positions_angstrom": [[0.39, 10.351, 13.959], [8.428, 9.501, 7.623], [1.226, 2.338, 9.878], [1.242, 8.175, 12.568], [6.46, 1.243, 6.146], [3.607, 1.914, 14.494], [7.334, 5.438, 5.864], [0.918, 10.482, 6.661], [5.293, 10.36, 8.391], [8.407, 6.592, 6.322], [3.147, 2.494, 6.23], [1.073, 3.144, 15.374], [6.738, 9.765, 10.74], [2.041, 4.934, 6.2], [6.105, 4.55, 8.113], [6.341, 0.931, 7.739], [5.452, 2.958, 10.125], [0.314, 2.493, 8.473], [7.405, 8.448, 8.318], [1.703, 8.34, 9.947], [0.814, 1.424, 7.383], [8.409, 8.034, 5.491], [5.873, 8.886, 7.93], [4.513, 5.36, 10.184], [0.693, 5.272, 7.067], [6.261, 7.769, 13.148], [3.451, 1.998, 11.308], [3.574, 0.929, 6.275], [9.287, 2.164, 8.866], [4.678, 4.069, 12.445], [3.861, 0.274, 7.75], [8.212, 9.868, 14.88], [2.281, 0.068, 5.763], [0.4, 9.208, 9.359], [1.409, 6.567, 12.396], [0.894, 2.217, 16.702], [5.498, 6.703, 12.187], [0.817, 6.967, 9.654], [9.15, 1.221, 10.31], [7.339, 3.003, 16.281], [1.589, 9.716, 13.023], [7.872, 6.982, 7.814], [10.147, 10.115, 5.712], [5.003, 0.852, 5.477], [6.562, 9.198, 12.272], [9.951, 7.853, 9.435], [0.218, 3.897, 7.732], [4.91, 2.593, 11.632], [1.658, 0.299, 11.779], [9.927, 5.966, 6.296], [1.153, 6.205, 8.295], [5.333, 10.259, 10.023], [7.592, 0.254, 5.486], [10.298, 1.153, 16.151], [3.555, 4.084, 8.24], [7.683, 0.548, 10.522], [3.0, 9.588, 13.802], [5.743, 1.547, 12.519], [1.826, 1.898, 11.373], [6.264, 4.364, 6.482], [4.428, 5.581, 11.773], [10.175, 10.466, 9.996], [0.858, 6.037, 10.959], [4.898, 4.13, 9.154], [9.456, 1.854, 11.763], [6.743, 2.852, 6.032], [3.355, 4.049, 6.615], [1.412, 2.838, 12.636], [0.94, 9.397, 7.865], [4.732, 4.597, 5.926], [8.635, 9.6, 6.014], [7.378, 8.52, 9.932], [4.548, 9.612, 21.708], [9.397, 7.616, 16.083], [5.691, 0.312, 15.113], [2.614, 5.943, 15.334], [9.728, 7.663, 18.217], [7.317, 0.865, 23.468], [2.019, 9.61, 21.502], [0.777, 2.612, 23.09], [7.316, 7.868, 23.479], [3.736, 3.598, 16.548], [7.316, 4.361, 23.474], [4.873, 4.366, 23.516], [4.349, 9.481, 19.091], [4.873, 7.86, 23.519], [4.552, 2.614, 21.703], [8.453, 7.89, 19.872], [7.888, 9.376, 17.538], [5.942, 4.576, 19.077], [2.977, 4.405, 19.534], [0.48, 0.989, 19.901], [6.022, 2.612, 23.097], [9.795, 9.611, 21.711], [4.261, 4.748, 17.952], [0.596, 3.17, 18.013], [7.335, 2.734, 19.233], [4.875, 0.864, 23.519], [7.268, 6.121, 21.519], [6.02, 9.612, 23.1], [0.594, 6.093, 17.808], [3.202, 7.992, 19.914], [10.11, 9.618, 15.799], [0.771, 6.112, 23.093], [1.817, 2.124, 19.382], [6.622, 9.208, 15.947], [0.063, 9.411, 17.826], [3.434, 7.862, 21.988], [6.016, 6.113, 23.1], [0.566, 7.706, 19.755], [5.92, 8.082, 19.385], [8.681, 7.864, 22.001], [6.711, 4.466, 15.933], [7.266, 9.614, 21.515], [7.791, 6.156, 15.698], [4.551, 6.114, 21.7], [10.129, 4.366, 23.521], [8.291, 1.019, 19.828], [2.07, 7.865, 23.466], [8.412, 3.08, 17.54], [9.797, 6.116, 21.707], [2.034, 6.425, 19.333], [7.408, 9.749, 19.399], [5.803, 0.335, 19.2], [3.437, 4.363, 21.985], [6.324, 7.287, 16.488], [3.26, 0.674, 19.792], [2.023, 2.615, 21.502], [6.209, 2.269, 17.278], [2.07, 4.359, 23.459], [6.992, 6.312, 19.443], [3.438, 0.862, 21.985], [8.684, 4.364, 22.0], [10.13, 0.864, 23.519], [9.799, 2.616, 21.707], [0.775, 9.61, 23.092], [4.338, 9.49, 17.108], [8.687, 0.864, 21.997], [2.07, 0.86, 23.456], [1.246, 8.274, 15.586], [0.626, 6.294, 15.537], [2.021, 6.119, 21.506], [10.128, 7.86, 23.523], [7.272, 2.618, 21.513], [4.381, 0.425, 13.557], [2.177, 1.419, 17.37], [7.952, 2.335, 14.925], [0.826, 9.639, 19.847], [7.119, 0.897, 13.895], [8.449, 4.313, 19.873], [9.524, 5.051, 15.81], [8.266, 6.121, 17.946], [2.85, 3.864, 14.314], [4.265, 1.424, 16.441], [10.192, 2.078, 13.864], [3.45, 6.507, 17.843], [5.316, 8.326, 14.334], [7.496, 7.018, 13.866], [0.608, 5.834, 13.568], [2.99, 6.021, 12.421], [9.661, 4.537, 17.835], [3.438, 7.968, 15.557]]}, "structure_after_r2SCAN": {"cell_angstrom": [10.5, 10.5, 29.0], "elements": "O O O O Si O O Si Si Si O O Si O O O O Si Si O O O O O Si Si O Si O O O O O Si Si Si O Si Si Si Si O O O O O O Si O O O O O O O O O O Si Si Si O O Si O O Si O O O Si O O O O O Hf O O Hf O O O O Hf O O O O O O O Hf O Hf O Hf O O Hf O O Hf Hf Hf Hf O Hf Hf O O Hf O O Hf O O O O O O Hf Hf O Hf O O O O O Hf Hf Hf O O Hf O Hf O O Hf O O O Mg O O Mg Mg O O O Y Y Y O O O O O Mg Y", "tags": "101101000001100010010001011001010111111110001101100101011110111010010001211112222122122111112211122211121112211212122121211121121212222212211222111111111111111111", "positions_angstrom": [[0.41, 10.557, 13.801], [8.428, 9.501, 7.623], [1.262, 2.387, 9.819], [1.248, 8.288, 12.519], [6.46, 1.243, 6.146], [3.615, 2.141, 14.315], [7.334, 5.438, 5.864], [0.918, 10.482, 6.661], [5.293, 10.36, 8.391], [8.407, 6.592, 6.322], [3.147, 2.494, 6.23], [1.034, 3.442, 15.15], [6.706, 9.788, 10.714], [2.041, 4.934, 6.2], [6.105, 4.55, 8.113], [6.341, 0.931, 7.739], [5.504, 2.997, 10.109], [0.314, 2.493, 8.473], [7.405, 8.448, 8.318], [1.695, 8.362, 9.93], [0.814, 1.424, 7.383], [8.409, 8.034, 5.491], [5.873, 8.886, 7.93], [4.541, 5.416, 10.13], [0.693, 5.272, 7.067], [6.22, 7.874, 13.122], [3.485, 2.075, 11.253], [3.574, 0.929, 6.275], [9.287, 2.164, 8.866], [4.681, 4.172, 12.389], [3.861, 0.274, 7.75], [8.213, 10.132, 14.602], [2.281, 0.068, 5.763], [0.389, 9.229, 9.356], [1.436, 6.682, 12.323], [0.854, 2.52, 16.47], [5.555, 6.745, 12.176], [0.806, 6.996, 9.625], [9.122, 1.234, 10.277], [7.319, 3.338, 16.005], [1.601, 9.849, 12.922], [7.872, 6.982, 7.814], [10.147, 10.115, 5.712], [5.003, 0.852, 5.477], [6.44, 9.272, 12.243], [9.938, 7.876, 9.419], [0.218, 3.897, 7.732], [4.92, 2.699, 11.598], [1.705, 0.374, 11.642], [9.927, 5.966, 6.296], [1.153, 6.205, 8.295], [5.302, 10.276, 10.014], [7.592, 0.254, 5.486], [10.245, 1.466, 15.921], [3.555, 4.084, 8.24], [7.665, 0.553, 10.499], [3.021, 9.757, 13.691], [5.774, 1.657, 12.432], [1.865, 1.976, 11.293], [6.264, 4.364, 6.482], [4.456, 5.672, 11.707], [10.165, 10.483, 10.0], [0.855, 6.082, 10.931], [4.898, 4.13, 9.154], [9.397, 1.933, 11.694], [6.743, 2.852, 6.032], [3.355, 4.049, 6.615], [1.42, 2.961, 12.493], [0.94, 9.397, 7.865], [4.732, 4.597, 5.926], [8.635, 9.6, 6.014], [7.365, 8.533, 9.937], [4.524, 10.098, 21.382], [9.366, 7.946, 15.921], [5.711, 0.488, 14.943], [2.604, 6.21, 15.214], [9.789, 8.0, 18.041], [7.292, 1.352, 23.141], [1.995, 10.096, 21.175], [0.752, 3.098, 22.764], [7.292, 8.354, 23.153], [3.698, 3.891, 16.349], [7.292, 4.847, 23.147], [4.849, 4.852, 23.19], [4.329, 10.023, 18.883], [4.849, 8.346, 23.192], [4.528, 3.1, 21.376], [8.392, 8.377, 19.515], [7.852, 9.895, 17.215], [5.971, 5.068, 18.755], [3.002, 4.869, 19.245], [0.485, 1.434, 19.649], [5.997, 3.099, 22.77], [9.771, 10.098, 21.384], [4.278, 5.142, 17.642], [0.583, 3.528, 17.735], [7.31, 3.185, 18.963], [4.85, 1.351, 23.192], [7.244, 6.607, 21.192], [5.996, 10.098, 22.773], [0.658, 6.431, 17.609], [3.19, 8.481, 19.591], [10.064, 9.923, 15.605], [0.747, 6.599, 22.766], [1.797, 2.579, 19.114], [6.674, 9.436, 15.692], [0.018, 9.794, 17.62], [3.409, 8.349, 21.661], [5.992, 6.6, 22.773], [0.596, 8.124, 19.536], [5.877, 8.734, 19.194], [8.656, 8.35, 21.675], [6.675, 4.796, 15.626], [7.242, 10.1, 21.188], [7.85, 6.408, 15.681], [4.526, 6.601, 21.373], [10.105, 4.852, 23.194], [8.324, 1.496, 19.53], [2.046, 8.352, 23.139], [8.391, 3.459, 17.241], [9.772, 6.602, 21.38], [2.092, 6.864, 19.061], [7.395, 10.291, 19.082], [5.801, 0.905, 18.889], [3.412, 4.85, 21.658], [6.43, 7.505, 16.843], [3.284, 1.223, 19.513], [1.999, 3.101, 21.175], [6.178, 2.65, 16.978], [2.046, 4.846, 23.132], [6.834, 6.969, 18.874], [3.414, 1.349, 21.658], [8.66, 4.851, 21.673], [10.106, 1.35, 23.193], [9.775, 3.102, 21.38], [0.751, 10.096, 22.765], [4.244, 9.877, 16.926], [8.663, 1.35, 21.67], [2.046, 1.347, 23.129], [1.206, 8.547, 15.453], [0.639, 6.568, 15.401], [1.996, 6.605, 21.18], [10.103, 8.347, 23.197], [7.248, 3.105, 21.186], [4.357, 0.618, 13.421], [2.134, 1.731, 17.117], [7.935, 2.644, 14.671], [0.769, 10.083, 19.554], [7.147, 1.145, 13.728], [8.59, 4.574, 19.569], [9.521, 5.344, 15.661], [8.423, 6.424, 17.792], [2.833, 4.112, 14.159], [4.268, 1.714, 16.266], [10.155, 2.346, 13.694], [3.523, 6.937, 17.574], [5.29, 8.328, 14.372], [7.526, 7.34, 13.898], [0.652, 5.918, 13.482], [3.021, 6.143, 12.33], [9.657, 4.841, 17.754], [3.37, 8.275, 15.513]]}, "run_times": ["melt and quench of 2 cells with the learned potential PET-MAD, 64 runs (162 atoms): 3,751 to 5,517 s each on 4 vCPUs (AMD EPYC).", "r²SCAN relaxation, 128 runs (162 atoms): 134 to 1,151 s each on 16 vCPUs (AMD EPYC, Intel Xeon).", "HSE06 single point, 4 runs (162 atoms): 426 to 586 s each on 16 vCPUs (AMD EPYC)."]}